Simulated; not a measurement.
{"formula": "CdO", "space_group": "Fm-3m", "property": "point defect", "of": {"defect": "Ag on Cd's site"}, "method": {"name": "HSE06 supercell at one k-point, with the atoms relaxed from where r²SCAN left them after a search in PBEsol, and corrected for its size, with r²SCAN's changes of energy in a larger supercell of 128 atoms", "program": "VASP 6.6.1, with our DFT code for the band gap and the permittivities, our DFT code for the step to the valence-band top, and pydefect 0.10.1 for the correction", "known_error": "Only two deep acceptors' levels were checked, which were 0.06 and 0.13 eV deeper than measured; those tests had no larger supercell, no relaxation in the hybrid and no host whose gap r²SCAN closes. Any check of this hybrid's levels against measurement, here or in the notes, used r²SCAN's step from the supercell's highest filled level to the valence-band top. None was repeated with the hybrid's own step, which is used here. That step is calculated in our DFT code, and is taken to be the same in VASP."}, "notes": ["Only the nearest neighbours are listed, so longer bonds may be left out.", "The remaining notes are on the crystal's structure and ground state.", "The gap of an oxide of Zn, Cd, In or tetravalent Sn in r²SCAN is often half the real one."], "caution": "Some of these results are doubtful; see the notes after them.", "structure": {"cell": {"a": 4.706}, "sites": [["Cd", "4a", 0, 0, 0], ["O", "4b", 0.5, 0.5, 0.5]], "relaxed_in": "r²SCAN", "starting_structure": "a measured one from the Crystallography Open Database"}, "values": {"host_band_gap_eV": 0.9, "stable_charges": [1, 0], "transition_levels": [{"charges": "+1/0", "above_valence_band_eV": null, "below_conduction_band_eV": null}]}, "ground_state": {"method": "r²SCAN", "program": "our DFT code", "energy_above_hull_meV_per_atom": 0, "magnetic_order": "none"}, "notes_on_the_results": {"notes": ["Charges from +1 to −3 were calculated, in a supercell of 54 atoms whose images lie 10.0 Å apart. There, at one mean-value k-point, away from Γ, VASP relaxed 15 defect structures with PBEsol, and then, with r²SCAN, the best at each charge that the defect held. A relaxation stops, often at its first step in the second functional, once it is predicted to gain under 4 meV more in the first or 8 meV in the second, and that gain is counted. One that runs out of steps may have up to 50 meV left. The size correction (after Kumagai and Oba) uses a static permittivity of 17.4. That permittivity may not be converged.", "VASP then relaxed the perfect cell and three of the defect's structures in HSE06, on the same lattice. The perfect cell's atoms hardly moved. The valence-band top is the perfect cell's highest level, moved by HSE06's own step from its k-point to the true top, and the gap of 0.9 eV is HSE06's by our DFT code. The step from the perfect cell's highest filled level to the valence-band top is 0.07 eV, by two HSE06 runs in our DFT code on r²SCAN's structures: the perfect supercell at its one k-point, and the crystal's own cell on a k-mesh. Having only one k-point shifts that level, usually downwards through the exact exchange, and counting the step from it cancels that error.", "A carrier that is widely spread in r²SCAN isn't shown to be localised in the hybrid. In so small a cell its exchange with itself and the size correction then make its level too deep, so that isn't settled.", "With r²SCAN, VASP also relaxed the states that are stable or nearly so in a larger supercell, of 128 atoms whose images lie 13.3 Å apart, and corrected them likewise. That changed their energies by +0.06 eV at +1 and +0.04 eV at 0. HSE06 wasn't run in that cell, and its energies at those charges are given the same changes.", "As the Fermi level rises through the gap, the defect's charge goes from +1 to 0. (+1/0) isn't settled, and came out 0.78 eV above the valence-band top and 0.12 eV below the conduction-band bottom. No negative state was found to be stable in the gap (though the crossing (0/−1) lies only 0.24 eV inside the conduction band).", "Counting from the valence-band top, the study from r²SCAN's energies, in the same gap, has (+1/0) not settled.", "At a charge of 0, with one unpaired electron and 41% of the atoms' spin on one Ag, it has 6 O at 2.25 to 2.54 Å, where Cd had 6 O at 2.35 Å. At a charge of +1, it has 4 O at 2.04 Å, where Cd had 6 O at 2.35 Å (of which 2 O are now 2.61 Å away).", "The defect's own relaxation in HSE06 gained 0.03 eV at +1, 0.01 eV at 0 and 0.00 eV at −1.", "Where Ag has a partly filled d or f shell, its levels are less sure, since its starting structures and spins come from semilocal functionals, and a hybrid too can misplace such a shell. Not every starting structure settled in the search for a distortion that traps an electron at a charge of +1, so a lower state at a charge of 0 may have been missed.", "The remaining notes are on the crystal's structure and ground state.", "Learned potentials relaxed some other structures of this formula and put them higher, and DFT didn't calculate them, so one may still be lower."]}, "run_times": {"this_property": ["Our DFT code, r²SCAN single point, 2 runs (2 atoms): 4 s (7×7×7 k-mesh) and 4 s (11×11×11 k-mesh) on 4 vCPUs (AMD EPYC).", "Our DFT code, r²SCAN single point with band energies, 3 runs (2 atoms): from 6 s (10×10×10 k-mesh, bands at 5 k-points) to 7 s (10×10×10 k-mesh, bands at 146 k-points) on 4 vCPUs (Intel Xeon), summing to 19 s.", "Our DFT code, HSE06 single point (2 atoms, 8×8×8 k-mesh): 4 s on 16 vCPUs (AMD EPYC).", "Our DFT code, r²SCAN DFPT Γ-point phonons, permittivity and Born charges with their ground state (2 atoms, 10×10×10 k-mesh, further k-points of its own for the field's response): 27 s on 4 vCPUs (Intel Xeon).", "pydefect, finite-size charge corrections, 21 runs: 2 to 3 s each on 4 vCPUs, summing to 43 s.", "Our DFT code, HSE06 single point of the perfect supercell for the step to the valence-band top (54 atoms, 1 k-point): 12 s on 16 vCPUs (Intel Xeon).", "Our DFT code, HSE06 single point with band edges for the step to the valence-band top (2 atoms, 891 k-points): 7 s on 16 vCPUs (Intel Xeon).", "Its runs, timed or not, include those on the perfect crystal, and the semilocal search for the defect's structures."]}}